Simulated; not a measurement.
{"formula": "NiV(PO4)2", "space_group": "P2_1/m", "property": "magnetic ground state among collinear orders", "method": {"name": "r²SCAN+U (U = 2.4 eV on Ni and 1 eV on V)", "program": "dft", "known_error": "On oxides and halides with a U in our tests, it told rightly whether a magnet has a net moment or is an antiferromagnet in 158 of 184, missed measured ordered moments by 0.3 μB on average, and gave an order to 10 of 11 that really have none."}, "notes": ["The moments are spins alone, and a site's is that within a sphere whose radius is about 0.4 of its atom's shortest bond.", "A label such as O1 counts that element's sites, in the structure's order.", "In our tests on oxides, the gap in r²SCAN with a U missed measured ones by 0.5 eV on average, and was about as often too wide as too narrow."], "caution": "Some of these results are doubtful; see the notes after them.", "structure": {"cell": {"a": 4.769, "b": 5.767, "c": 9.713, "beta": 88.18}, "sites": [["Ni", "2e", 0.0542, 0.25, 0.2321], ["V", "2e", 0.4678, 0.25, 0.7285], ["P", "2e", 0.5907, 0.25, 0.407], ["P", "2e", 0.8776, 0.25, 0.9074], ["O", "2e", 0.1918, 0.25, 0.8649], ["O", "2e", 0.2793, 0.25, 0.3969], ["O", "2e", 0.6572, 0.25, 0.5654], ["O", "2e", 0.8391, 0.25, 0.0596], ["O", "4f", 0.2765, 0.5464, 0.1671], ["O", "4f", 0.2586, 0.5389, 0.6613]], "relaxed_in": "r²SCAN+U (U = 2.4 eV on Ni and 1 eV on V)", "starting_structure": "a calculated one from the Materials Project"}, "values": {"magnetic_order": "antiferromagnetic", "kind_of_order_is_decided_in_this_method": true, "net_moment_μB_per_formula_unit": 0.0, "site_moments_μB": {"Ni": [1.71, -1.71], "V": [0.8, -0.8], "O1": [0.03, -0.03], "O3": [0.05, -0.05], "O6": [0.04, -0.04]}, "list_of_orders": [{"order": "the ground state's order (spins opposed in all of the Ni–V pairs at 3.70 Å, none at 3.82 Å, all at 5.22 Å and all at 5.27 Å)", "energy_meV_per_magnetic_atom": -6.2}, {"order": "spins opposed in all of the Ni–V pairs at 3.70 Å, none at 3.82 Å, all at 5.22 Å and none at 5.27 Å", "energy_meV_per_magnetic_atom": -6.0}, {"order": "spins opposed in all of the Ni–V pairs at 3.70 Å, none at 3.82 Å, none at 5.22 Å and all at 5.27 Å", "energy_meV_per_magnetic_atom": -5.4}, {"order": "spins opposed in all of the Ni–V pairs at 3.70 Å, none at 3.82 Å, none at 5.22 Å and none at 5.27 Å", "energy_meV_per_magnetic_atom": -5.3}, {"order": "Ni opposed to V (spins opposed in all of the Ni–V pairs at 3.70 Å, all at 3.82 Å, all at 5.22 Å and all at 5.27 Å)", "energy_meV_per_magnetic_atom": -4.1}, {"order": "parallel spins", "energy_meV_per_magnetic_atom": 0}]}, "ground_state": {"method": "r²SCAN+U", "program": "dft", "energy_above_hull_meV_per_atom": 45}, "notes_on_the_results": {"notes": ["By their coarse meshes of k-points, the list's energies can be several meV off.", "Spins are opposed in all of the Ni–V pairs at 3.70 Å and in none at 3.82 Å.", "This is the lowest state found from 27 collinear starts. The list's distances and energies, per Ni or V atom, are from rougher runs with fewer k-points, on the structure relaxed from parallel spins. With the full k-points, and relaxed only where that promised a gain, this state lies 6.2 meV per Ni or V atom below parallel spins. The list leaves out further states, from −4.5 up.", "The electrons with a U may settle in several states, and this is the lowest that a search found in this cell."]}}